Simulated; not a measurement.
{"material": "amorphous Sc₀.₈Ta₀.₂O₁.₇ on GaN", "family": "amorphous insulators on GaN and silicon carbide", "design": {"channel": "GaN", "host": "Sc", "guest": "Ta", "share": 0.2, "nitrogen": 0}, "what": "one periodic stack of amorphous Sc₀.₈Ta₀.₂O₁.₇ and GaN(0001), with two interfaces", "formula": "Ga120Sc32Ta8H18N120O77", "method": "Quenched from the melt with the learned potential PET-MAD, and partly relaxed in r²SCAN with the channel's inner planes held. The barriers use this stack's line-up, HSE06 edges for the channel, and dielectric-dependent PBE0 edges for the vibrating glass. The channel is two mirrored halves, whose backs are capped with hydrogen and face each other across a gap.", "check_against_measurements": {"summary": "Barriers for holes were compared with 18 photoemission values from three groups, mostly of simple oxides on GaN. A change of insulator within one group's values was 0.63 eV off, against 1.03 eV for predicting no change, but among the metal oxides alone it was hardly better than predicting no change. Barriers for electrons failed the same check (1.6 eV off, no better than no change), and oxynitrides, the interface's own dipole and the other properties are unchecked.", "properties": {"barrier for holes": {"bar": "missed, with an error in a change of 0.63 eV, where 0.5 was allowed and predicting no change gives 1.03", "least_change_taken_as_resolved": "0.65 eV"}}, "failed": {"barrier for electrons": "an error in a change of 1.63 eV, against a bar of 0.50 and 1.60 for predicting no change"}}, "known_limit": "Against 12 measured cases on GaN and SiC, ten of this method's conduction edges were within about 0.8 eV, as often high as low. MgO's was about 3 eV too low, and that of an oxide of Al and Ti 1.5 eV too high. So a change in the barrier for electrons between insulators was no better than predicting none.", "caveats": ["By our own rule, a cell is partly crystallised if its cations' strongest Bragg peak is over half a perfect crystal's. Glassy ones have 0.15 to 0.4 of it, and some lie between.", "The hybrid's gaps of these glasses can miss those of real films by about 2 eV either way. Silica's is 9.9 eV against a measured 8.9 (Afanas'ev and Stesmans, 2000), and MgO's barriers on GaN are 2.3 eV for holes and 0.1 for electrons, against a measured 1.2 and 2.8 (Supardan and colleagues, 2019)."], "quench_ps": 13.8, "partly_crystallised": false, "strongest_bragg_peak_of_the_cations": 0.424, "barriers_ev": {"electrons": 1.727, "holes": 0.897}, "r2scan_gap_at_one_k_point_ev": 2.054, "largest_force_left_ev_angstrom": 0.105, "structure_from_learned_potential": {"lattice_angstrom": [[9.567, 5.524, 0.0], [-9.567, 5.524, 0.0], [0.0, 0.0, 46.65]], "sites_fractional": [["Ga", 0.9944, 0.498, 0.6027], ["Ga", 0.1613, 0.8311, 0.5988], ["Ga", 0.9976, 0.9967, 0.6], ["Ga", 0.1622, 0.3345, 0.6018], ["Ga", 0.3288, 0.6665, 0.6009], ["Ga", 0.3318, 0.1694, 0.6008], ["Ga", 0.4936, 0.4979, 0.6028], ["Ga", 0.6632, 0.8317, 0.603], ["Ga", 0.4971, 0.0057, 0.6028], ["Ga", 0.6651, 0.3332, 0.5994], ["Ga", 0.8307, 0.666, 0.602], ["Ga", 0.8343, 0.1662, 0.6035], ["N", 0.1614, 0.6623, 0.5874], ["N", 0.3311, 0.0023, 0.5875], ["N", 0.1645, 0.1676, 0.588], ["N", 0.3295, 0.5004, 0.5876], ["N", 0.4984, 0.8377, 0.589], ["N", 0.4985, 0.3355, 0.5874], ["N", 0.6619, 0.6649, 0.5889], ["N", 0.8287, 0.9982, 0.5883], ["N", 0.6669, 0.1649, 0.5886], ["N", 0.8308, 0.4998, 0.5873], ["N", 0.9952, 0.83, 0.5861], ["N", 0.9956, 0.332, 0.5879], ["Ga", 0.1656, 0.6649, 0.5457], ["Ga", 0.3337, 0.0007, 0.5456], ["Ga", 0.1663, 0.167, 0.5459], ["Ga", 0.333, 0.4999, 0.546], ["Ga", 0.5003, 0.8344, 0.5465], ["Ga", 0.4998, 0.3343, 0.5456], ["Ga", 0.666, 0.6665, 0.5466], ["Ga", 0.8322, 0.9998, 0.5463], ["Ga", 0.6671, 0.1658, 0.5462], ["Ga", 0.8338, 0.5005, 0.5458], ["Ga", 0.9989, 0.8324, 0.5451], ["Ga", 0.9992, 0.3331, 0.5462], ["N", 0.0, 0.5, 0.5321], ["N", 0.1667, 0.8333, 0.5321], ["N", 0.0, 0.0, 0.5321], ["N", 0.1667, 0.3333, 0.5321], ["N", 0.3333, 0.6667, 0.5321], ["N", 0.3333, 0.1667, 0.5321], ["N", 0.5, 0.5, 0.5321], ["N", 0.6667, 0.8333, 0.5321], ["N", 0.5, 0.0, 0.5321], ["N", 0.6667, 0.3333, 0.5321], ["N", 0.8333, 0.6667, 0.5321], ["N", 0.8333, 0.1667, 0.5321], ["Ga", 0.0, 0.5, 0.4901], ["Ga", 0.1667, 0.8333, 0.4901], ["Ga", 0.0, 0.0, 0.4901], ["Ga", 0.1667, 0.3333, 0.4901], ["Ga", 0.3333, 0.6667, 0.4901], ["Ga", 0.3333, 0.1667, 0.4901], ["Ga", 0.5, 0.5, 0.4901], ["Ga", 0.6667, 0.8333, 0.4901], ["Ga", 0.5, 0.0, 0.4901], ["Ga", 0.6667, 0.3333, 0.4901], ["Ga", 0.8333, 0.6667, 0.4901], ["Ga", 0.8333, 0.1667, 0.4901], ["N", 0.1667, 0.6667, 0.4764], ["N", 0.3333, 1.0, 0.4764], ["N", 0.1667, 0.1667, 0.4764], ["N", 0.3333, 0.5, 0.4764], ["N", 0.5, 0.8333, 0.4764], ["N", 0.5, 0.3333, 0.4764], ["N", 0.6667, 0.6667, 0.4764], ["N", 0.8333, 1.0, 0.4764], ["N", 0.6667, 0.1667, 0.4764], ["N", 0.8333, 0.5, 0.4764], ["N", 0.0, 0.8333, 0.4764], ["N", 1.0, 0.3333, 0.4764], ["Ga", 0.1667, 0.6667, 0.4344], ["Ga", 0.3333, 1.0, 0.4344], ["Ga", 0.1667, 0.1667, 0.4344], ["Ga", 0.3333, 0.5, 0.4344], ["Ga", 0.5, 0.8333, 0.4344], ["Ga", 0.5, 0.3333, 0.4344], ["Ga", 0.6667, 0.6667, 0.4344], ["Ga", 0.8333, 1.0, 0.4344], ["Ga", 0.6667, 0.1667, 0.4344], ["Ga", 0.8333, 0.5, 0.4344], ["Ga", 0.0, 0.8333, 0.4344], ["Ga", 1.0, 0.3333, 0.4344], ["N", 0.0, 0.5, 0.4207], ["N", 0.1667, 0.8333, 0.4207], ["N", 0.0, 0.0, 0.4207], ["N", 0.1667, 0.3333, 0.4207], ["N", 0.3333, 0.6667, 0.4207], ["N", 0.3333, 0.1667, 0.4207], ["N", 0.5, 0.5, 0.4207], ["N", 0.6667, 0.8333, 0.4207], ["N", 0.5, 0.0, 0.4207], ["N", 0.6667, 0.3333, 0.4207], ["N", 0.8333, 0.6667, 0.4207], ["N", 0.8333, 0.1667, 0.4207], ["Ga", 0.0, 0.5, 0.3788], ["Ga", 0.1667, 0.8333, 0.3788], ["Ga", 0.0, 0.0, 0.3788], ["Ga", 0.1667, 0.3333, 0.3788], ["Ga", 0.3333, 0.6667, 0.3788], ["Ga", 0.3333, 0.1667, 0.3788], ["Ga", 0.5, 0.5, 0.3788], ["Ga", 0.6667, 0.8333, 0.3788], ["Ga", 0.5, 0.0, 0.3788], ["Ga", 0.6667, 0.3333, 0.3788], ["Ga", 0.8333, 0.6667, 0.3788], ["Ga", 0.8333, 0.1667, 0.3788], ["N", 0.1667, 0.6667, 0.365], ["N", 0.3333, 1.0, 0.365], ["N", 0.1667, 0.1667, 0.365], ["N", 0.3333, 0.5, 0.365], ["N", 0.5, 0.8333, 0.365], ["N", 0.5, 0.3333, 0.365], ["N", 0.6667, 0.6667, 0.365], ["N", 0.8333, 1.0, 0.365], ["N", 0.6667, 0.1667, 0.365], ["N", 0.8333, 0.5, 0.365], ["N", 0.0, 0.8333, 0.365], ["N", 1.0, 0.3333, 0.365], ["H", 0.3333, 1.0, 0.3432], ["H", 0.1667, 0.1667, 0.3432], ["H", 0.3333, 0.5, 0.3432], ["H", 0.5, 0.8333, 0.3432], ["H", 0.6667, 0.6667, 0.3432], ["H", 0.6667, 0.1667, 0.3432], ["H", 0.8333, 0.5, 0.3432], ["H", 0.0, 0.8333, 0.3432], ["H", 1.0, 0.3333, 0.3432], ["Ga", 0.0013, 0.5025, 0.0005], ["Ga", 0.167, 0.8364, 0.9995], ["Ga", 0.0052, 0.0037, 0.0001], ["Ga", 0.1722, 0.3418, 0.0008], ["Ga", 0.3372, 0.6704, 0.0037], ["Ga", 0.3364, 0.1711, 0.0067], ["Ga", 0.5075, 0.508, 0.9975], ["Ga", 0.6711, 0.8373, 0.0006], ["Ga", 0.51, 0.0059, 0.0005], ["Ga", 0.6746, 0.3353, 0.9977], ["Ga", 0.8375, 0.6736, 0.9994], ["Ga", 0.844, 0.1708, 0.9975], ["N", 0.1691, 0.6708, 0.014], ["N", 0.3383, 0.0032, 0.0128], ["N", 0.1706, 0.1727, 0.0147], ["N", 0.3418, 0.5052, 0.0142], ["N", 0.5043, 0.8376, 0.0149], ["N", 0.5063, 0.3387, 0.0119], ["N", 0.67, 0.67, 0.0137], ["N", 0.8383, 0.0034, 0.0132], ["N", 0.6756, 0.1701, 0.0133], ["N", 0.8352, 0.5057, 0.0132], ["N", 0.0035, 0.8375, 0.0143], ["N", 0.0046, 0.3379, 0.0143], ["Ga", 0.166, 0.6667, 0.0559], ["Ga", 0.3339, 0.9985, 0.0561], ["Ga", 0.1654, 0.167, 0.0566], ["Ga", 0.3348, 0.5001, 0.0559], ["Ga", 0.5013, 0.8342, 0.0563], ["Ga", 0.5034, 0.3366, 0.0555], ["Ga", 0.6672, 0.6671, 0.0554], ["Ga", 0.8337, 0.0009, 0.0552], ["Ga", 0.6689, 0.1677, 0.055], ["Ga", 0.8336, 0.501, 0.0551], ["Ga", 0.9998, 0.8334, 0.0557], ["Ga", 0.9999, 0.3334, 0.0556], ["N", 0.0, 0.5, 0.0694], ["N", 0.1667, 0.8333, 0.0694], ["N", 0.0, 0.0, 0.0694], ["N", 0.1667, 0.3333, 0.0694], ["N", 0.3333, 0.6667, 0.0694], ["N", 0.3333, 0.1667, 0.0694], ["N", 0.5, 0.5, 0.0694], ["N", 0.6667, 0.8333, 0.0694], ["N", 0.5, 0.0, 0.0694], ["N", 0.6667, 0.3333, 0.0694], ["N", 0.8333, 0.6667, 0.0694], ["N", 0.8333, 0.1667, 0.0694], ["Ga", 0.0, 0.5, 0.1113], ["Ga", 0.1667, 0.8333, 0.1113], ["Ga", 0.0, 0.0, 0.1113], ["Ga", 0.1667, 0.3333, 0.1113], ["Ga", 0.3333, 0.6667, 0.1113], ["Ga", 0.3333, 0.1667, 0.1113], ["Ga", 0.5, 0.5, 0.1113], ["Ga", 0.6667, 0.8333, 0.1113], ["Ga", 0.5, 0.0, 0.1113], ["Ga", 0.6667, 0.3333, 0.1113], ["Ga", 0.8333, 0.6667, 0.1113], ["Ga", 0.8333, 0.1667, 0.1113], ["N", 0.1667, 0.6667, 0.1251], ["N", 0.3333, 1.0, 0.1251], ["N", 0.1667, 0.1667, 0.1251], ["N", 0.3333, 0.5, 0.1251], ["N", 0.5, 0.8333, 0.1251], ["N", 0.5, 0.3333, 0.1251], ["N", 0.6667, 0.6667, 0.1251], ["N", 0.8333, 1.0, 0.1251], ["N", 0.6667, 0.1667, 0.1251], ["N", 0.8333, 0.5, 0.1251], ["N", 0.0, 0.8333, 0.1251], ["N", 1.0, 0.3333, 0.1251], ["Ga", 0.1667, 0.6667, 0.167], ["Ga", 0.3333, 1.0, 0.167], ["Ga", 0.1667, 0.1667, 0.167], ["Ga", 0.3333, 0.5, 0.167], ["Ga", 0.5, 0.8333, 0.167], ["Ga", 0.5, 0.3333, 0.167], ["Ga", 0.6667, 0.6667, 0.167], ["Ga", 0.8333, 1.0, 0.167], ["Ga", 0.6667, 0.1667, 0.167], ["Ga", 0.8333, 0.5, 0.167], ["Ga", 0.0, 0.8333, 0.167], ["Ga", 1.0, 0.3333, 0.167], ["N", 0.0, 0.5, 0.1807], ["N", 0.1667, 0.8333, 0.1807], ["N", 0.0, 0.0, 0.1807], ["N", 0.1667, 0.3333, 0.1807], ["N", 0.3333, 0.6667, 0.1807], ["N", 0.3333, 0.1667, 0.1807], ["N", 0.5, 0.5, 0.1807], ["N", 0.6667, 0.8333, 0.1807], ["N", 0.5, 0.0, 0.1807], ["N", 0.6667, 0.3333, 0.1807], ["N", 0.8333, 0.6667, 0.1807], ["N", 0.8333, 0.1667, 0.1807], ["Ga", 0.0, 0.5, 0.2227], ["Ga", 0.1667, 0.8333, 0.2227], ["Ga", 0.0, 0.0, 0.2227], ["Ga", 0.1667, 0.3333, 0.2227], ["Ga", 0.3333, 0.6667, 0.2227], ["Ga", 0.3333, 0.1667, 0.2227], ["Ga", 0.5, 0.5, 0.2227], ["Ga", 0.6667, 0.8333, 0.2227], ["Ga", 0.5, 0.0, 0.2227], ["Ga", 0.6667, 0.3333, 0.2227], ["Ga", 0.8333, 0.6667, 0.2227], ["Ga", 0.8333, 0.1667, 0.2227], ["N", 0.1667, 0.6667, 0.2364], ["N", 0.3333, 1.0, 0.2364], ["N", 0.1667, 0.1667, 0.2364], ["N", 0.3333, 0.5, 0.2364], ["N", 0.5, 0.8333, 0.2364], ["N", 0.5, 0.3333, 0.2364], ["N", 0.6667, 0.6667, 0.2364], ["N", 0.8333, 1.0, 0.2364], ["N", 0.6667, 0.1667, 0.2364], ["N", 0.8333, 0.5, 0.2364], ["N", 0.0, 0.8333, 0.2364], ["N", 1.0, 0.3333, 0.2364], ["H", 0.3333, 1.0, 0.2583], ["H", 0.1667, 0.1667, 0.2583], ["H", 0.3333, 0.5, 0.2583], ["H", 0.5, 0.8333, 0.2583], ["H", 0.6667, 0.6667, 0.2583], ["H", 0.6667, 0.1667, 0.2583], ["H", 0.8333, 0.5, 0.2583], ["H", 0.0, 0.8333, 0.2583], ["H", 1.0, 0.3333, 0.2583], ["O", 0.4032, 0.1751, 0.7519], ["O", 0.5224, 0.6929, 0.9169], ["Sc", 0.2867, 0.0309, 0.721], ["O", 0.0953, 0.0406, 0.906], ["Sc", 0.0239, 0.8781, 0.9337], ["O", 0.1063, 0.284, 0.6983], ["O", 0.4225, 0.9791, 0.7953], ["Sc", 0.0942, 0.7016, 0.7167], ["O", 0.653, 0.3173, 0.6394], ["O", 0.0738, 0.1167, 0.85], ["Ta", 0.2561, 0.7684, 0.8773], ["O", 0.9476, 0.9341, 0.6911], ["O", 0.0945, 0.6001, 0.8607], ["O", 0.3565, 0.2098, 0.6943], ["Sc", 0.446, 0.55, 0.7703], ["O", 0.7716, 0.0286, 0.704], ["O", 0.9333, 0.6544, 0.6919], ["O", 0.1451, 0.5646, 0.7018], ["O", 0.9807, 0.2079, 0.899], ["Sc", 0.4766, 0.6595, 0.6627], ["Sc", 0.2503, 0.2088, 0.7714], ["O", 0.4194, 0.6732, 0.7998], ["O", 0.3563, 0.8314, 0.9143], ["Ta", 0.6907, 0.6812, 0.932], ["Sc", 0.3945, 0.5869, 0.8389], ["O", 0.047, 0.1658, 0.7747], ["Sc", 0.7623, 0.6966, 0.8298], ["O", 0.6484, 0.8272, 0.9609], ["O", 0.1256, 0.02, 0.7429], ["Sc", 0.2878, 0.3308, 0.6677], ["O", 0.2818, 0.9229, 0.8584], ["O", 0.8341, 0.7113, 0.9603], ["O", 0.3282, 0.6177, 0.7476], ["O", 0.6646, 0.3553, 0.7466], ["Sc", 0.3643, 0.0683, 0.8258], ["O", 0.0017, 0.5043, 0.9609], ["O", 0.1482, 0.8251, 0.9605], ["Sc", 0.3195, 0.8432, 0.6604], ["O", 0.5524, 0.2422, 0.8083], ["O", 0.1925, 0.0436, 0.8024], ["Sc", 0.8508, 0.3902, 0.7351], ["O", 0.8426, 0.6575, 0.6411], ["O", 0.2335, 0.8458, 0.7463], ["O", 0.0407, 0.3878, 0.749], ["Sc", 0.0792, 0.1899, 0.9351], ["O", 0.8515, 0.5876, 0.8435], ["Sc", 0.1478, 0.6644, 0.9389], ["O", 0.1995, 0.3563, 0.9623], ["O", 0.1607, 0.8257, 0.6378], ["Sc", 0.115, 0.8677, 0.7777], ["O", 0.1509, 0.3361, 0.6413], ["Ta", 0.937, 0.2525, 0.7852], ["Ta", 0.7808, 0.6721, 0.7594], ["Sc", 0.5187, 0.391, 0.8231], ["O", 0.5253, 0.5332, 0.9579], ["O", 0.7255, 0.5712, 0.9075], ["O", 0.4591, 0.4936, 0.6419], ["Sc", 0.8496, 0.3293, 0.9398], ["O", 0.7773, 0.2123, 0.7634], ["O", 0.0682, 0.732, 0.9062], ["Sc", 0.8901, 0.5766, 0.8862], ["O", 0.3879, 0.7384, 0.861], ["O", 0.4692, 0.8173, 0.6901], ["O", 0.3558, 0.2039, 0.6409], ["Sc", 0.0755, 0.4096, 0.8828], ["O", 0.5639, 0.5712, 0.8451], ["O", 0.8526, 0.157, 0.6438], ["O", 0.5119, 0.0933, 0.6987], ["O", 0.2339, 0.4187, 0.8581], ["Sc", 0.3395, 0.4901, 0.9332], ["O", 0.9816, 0.9671, 0.6385], ["Sc", 0.0056, 0.8203, 0.6635], ["O", 0.1608, 0.7356, 0.7988], ["Ta", 0.4876, 0.8231, 0.9411], ["O", 0.8542, 0.3566, 0.6943], ["O", 0.3931, 0.2401, 0.8505], ["O", 0.6574, 0.591, 0.7922], ["O", 0.8298, 0.8505, 0.9141], ["O", 0.3389, 0.6796, 0.9623], ["Sc", 0.0132, 0.5873, 0.8213], ["O", 0.4722, 0.0298, 0.6435], ["Sc", 0.5119, 0.3636, 0.7253], ["O", 0.3607, 0.5062, 0.6925], ["Sc", 0.8368, 0.9808, 0.6613], ["O", 0.8202, 0.8462, 0.7471], ["O", 0.3405, 0.6911, 0.6407], ["Sc", 0.5646, 0.1605, 0.7721], ["O", 0.2705, 0.3196, 0.9124], ["Ta", 0.5002, 0.2097, 0.6649], ["O", 0.5187, 0.9814, 0.9614], ["O", 0.9848, 0.4064, 0.8089], ["Sc", 0.2428, 0.2464, 0.8719], ["Sc", 0.9779, 0.0174, 0.8155], ["O", 0.6062, 0.5731, 0.7391], ["O", 0.1985, 0.545, 0.9123], ["Sc", 0.9329, 0.0116, 0.8816], ["Sc", 0.8153, 0.4895, 0.6662], ["O", 0.9247, 0.6266, 0.7503], ["O", 0.8606, 0.1122, 0.8124], ["O", 0.8961, 0.4137, 0.8994], ["O", 0.6594, 0.8245, 0.6439], ["Ta", 0.2099, 0.46, 0.7227], ["O", 0.6972, 0.323, 0.96], ["O", 0.8437, 0.8818, 0.8466], ["O", 0.5351, 0.9473, 0.7482], ["O", 0.8923, 0.1917, 0.9591], ["Sc", 0.3535, 0.7915, 0.7765], ["Sc", 0.9892, 0.3336, 0.6666], ["O", 0.0436, 0.026, 0.9618], ["O", 0.3689, 0.3835, 0.7985], ["O", 0.9648, 0.47, 0.6418], ["O", 0.2024, 0.8733, 0.691], ["Ta", 0.5843, 0.9766, 0.7105], ["Sc", 0.9548, 0.0227, 0.7262], ["O", 0.6113, 0.3821, 0.6868], ["O", 0.3203, 0.3749, 0.7432], ["O", 0.9169, 0.7974, 0.795]]}, "structure_after_r2scan": {"lattice_angstrom": [[9.567, 5.524, 0.0], [-9.567, 5.524, 0.0], [0.0, 0.0, 46.65]], "sites_fractional": [["Ga", 0.9932, 0.4955, 0.6025], ["Ga", 0.1612, 0.8295, 0.5988], ["Ga", 0.9968, 0.9944, 0.6006], ["Ga", 0.1622, 0.3332, 0.6014], ["Ga", 0.3284, 0.6642, 0.6009], ["Ga", 0.3314, 0.1673, 0.6005], ["Ga", 0.4934, 0.4961, 0.6026], ["Ga", 0.6627, 0.8295, 0.6033], ["Ga", 0.4963, 0.0027, 0.6025], ["Ga", 0.6638, 0.3304, 0.5996], ["Ga", 0.8298, 0.6633, 0.6019], ["Ga", 0.8341, 0.1636, 0.6038], ["N", 0.161, 0.6604, 0.5874], ["N", 0.3309, 0.0005, 0.5873], ["N", 0.1637, 0.1653, 0.5881], ["N", 0.3295, 0.4989, 0.5874], ["N", 0.498, 0.8353, 0.589], ["N", 0.4979, 0.3335, 0.5873], ["N", 0.6616, 0.6635, 0.5888], ["N", 0.8285, 0.996, 0.5884], ["N", 0.6666, 0.1627, 0.5887], ["N", 0.8294, 0.4971, 0.5873], ["N", 0.9949, 0.8284, 0.5863], ["N", 0.9948, 0.3299, 0.5879], ["Ga", 0.1656, 0.6648, 0.5458], ["Ga", 0.3336, 0.0005, 0.5456], ["Ga", 0.1662, 0.1667, 0.546], ["Ga", 0.333, 0.4998, 0.5459], ["Ga", 0.5004, 0.8341, 0.5466], ["Ga", 0.4999, 0.3342, 0.5457], ["Ga", 0.6661, 0.6664, 0.5466], ["Ga", 0.8321, 0.9996, 0.5465], ["Ga", 0.6673, 0.1656, 0.5463], ["Ga", 0.8336, 0.5003, 0.5458], ["Ga", 0.9988, 0.8325, 0.5453], ["Ga", 0.999, 0.3328, 0.5463], ["N", 0.0, 0.5, 0.5321], ["N", 0.1667, 0.8333, 0.5321], ["N", 0.0, 0.0, 0.5321], ["N", 0.1667, 0.3333, 0.5321], ["N", 0.3333, 0.6667, 0.5321], ["N", 0.3333, 0.1667, 0.5321], ["N", 0.5, 0.5, 0.5321], ["N", 0.6667, 0.8333, 0.5321], ["N", 0.5, 0.0, 0.5321], ["N", 0.6667, 0.3333, 0.5321], ["N", 0.8333, 0.6667, 0.5321], ["N", 0.8333, 0.1667, 0.5321], ["Ga", 0.0, 0.5, 0.4901], ["Ga", 0.1667, 0.8333, 0.4901], ["Ga", 0.0, 0.0, 0.4901], ["Ga", 0.1667, 0.3333, 0.4901], ["Ga", 0.3333, 0.6667, 0.4901], ["Ga", 0.3333, 0.1667, 0.4901], ["Ga", 0.5, 0.5, 0.4901], ["Ga", 0.6667, 0.8333, 0.4901], ["Ga", 0.5, 0.0, 0.4901], ["Ga", 0.6667, 0.3333, 0.4901], ["Ga", 0.8333, 0.6667, 0.4901], ["Ga", 0.8333, 0.1667, 0.4901], ["N", 0.1667, 0.6667, 0.4764], ["N", 0.3333, 1.0, 0.4764], ["N", 0.1667, 0.1667, 0.4764], ["N", 0.3333, 0.5, 0.4764], ["N", 0.5, 0.8333, 0.4764], ["N", 0.5, 0.3333, 0.4764], ["N", 0.6667, 0.6667, 0.4764], ["N", 0.8333, 1.0, 0.4764], ["N", 0.6667, 0.1667, 0.4764], ["N", 0.8333, 0.5, 0.4764], ["N", 0.0, 0.8333, 0.4764], ["N", 1.0, 0.3333, 0.4764], ["Ga", 0.1667, 0.6667, 0.4344], ["Ga", 0.3333, 1.0, 0.4344], ["Ga", 0.1667, 0.1667, 0.4344], ["Ga", 0.3333, 0.5, 0.4344], ["Ga", 0.5, 0.8333, 0.4344], ["Ga", 0.5, 0.3333, 0.4344], ["Ga", 0.6667, 0.6667, 0.4344], ["Ga", 0.8333, 1.0, 0.4344], ["Ga", 0.6667, 0.1667, 0.4344], ["Ga", 0.8333, 0.5, 0.4344], ["Ga", 0.0, 0.8333, 0.4344], ["Ga", 1.0, 0.3333, 0.4344], ["N", 0.0, 0.5, 0.4207], ["N", 0.1667, 0.8333, 0.4207], ["N", 0.0, 0.0, 0.4207], ["N", 0.1667, 0.3333, 0.4207], ["N", 0.3333, 0.6667, 0.4207], ["N", 0.3333, 0.1667, 0.4207], ["N", 0.5, 0.5, 0.4207], ["N", 0.6667, 0.8333, 0.4207], ["N", 0.5, 0.0, 0.4207], ["N", 0.6667, 0.3333, 0.4207], ["N", 0.8333, 0.6667, 0.4207], ["N", 0.8333, 0.1667, 0.4207], ["Ga", 0.0, 0.5, 0.3788], ["Ga", 0.1667, 0.8333, 0.3788], ["Ga", 0.0, 0.0, 0.3788], ["Ga", 0.1667, 0.3333, 0.3788], ["Ga", 0.3333, 0.6667, 0.3788], ["Ga", 0.3333, 0.1667, 0.3788], ["Ga", 0.5, 0.5, 0.3788], ["Ga", 0.6667, 0.8333, 0.3788], ["Ga", 0.5, 0.0, 0.3788], ["Ga", 0.6667, 0.3333, 0.3788], ["Ga", 0.8333, 0.6667, 0.3788], ["Ga", 0.8333, 0.1667, 0.3788], ["N", 0.1667, 0.6667, 0.365], ["N", 0.3333, 1.0, 0.365], ["N", 0.1667, 0.1667, 0.365], ["N", 0.3333, 0.5, 0.365], ["N", 0.5, 0.8333, 0.365], ["N", 0.5, 0.3333, 0.365], ["N", 0.6667, 0.6667, 0.365], ["N", 0.8333, 1.0, 0.365], ["N", 0.6667, 0.1667, 0.365], ["N", 0.8333, 0.5, 0.365], ["N", 0.0, 0.8333, 0.365], ["N", 1.0, 0.3333, 0.365], ["H", 0.3333, 1.0, 0.3432], ["H", 0.1667, 0.1667, 0.3432], ["H", 0.3333, 0.5, 0.3432], ["H", 0.5, 0.8333, 0.3432], ["H", 0.6667, 0.6667, 0.3432], ["H", 0.6667, 0.1667, 0.3432], ["H", 0.8333, 0.5, 0.3432], ["H", 0.0, 0.8333, 0.3432], ["H", 1.0, 0.3333, 0.3432], ["Ga", 0.9999, 0.5008, 0.0004], ["Ga", 0.1659, 0.8351, 0.9991], ["Ga", 0.0045, 0.0025, 0.9998], ["Ga", 0.1707, 0.3406, 0.0005], ["Ga", 0.3363, 0.6693, 0.0032], ["Ga", 0.3356, 0.1702, 0.0063], ["Ga", 0.5063, 0.5066, 0.9975], ["Ga", 0.67, 0.8361, 0.0], ["Ga", 0.5091, 0.0048, 0.9999], ["Ga", 0.6732, 0.3342, 0.9977], ["Ga", 0.8363, 0.6724, 0.9993], ["Ga", 0.8429, 0.1692, 0.9976], ["N", 0.1684, 0.6695, 0.0138], ["N", 0.3375, 0.0022, 0.0126], ["N", 0.1697, 0.1717, 0.0145], ["N", 0.3407, 0.5043, 0.0139], ["N", 0.5033, 0.8363, 0.0146], ["N", 0.5053, 0.3378, 0.0121], ["N", 0.6691, 0.6693, 0.0137], ["N", 0.8374, 0.0018, 0.0131], ["N", 0.6744, 0.1686, 0.0133], ["N", 0.8345, 0.5048, 0.0132], ["N", 0.0029, 0.8364, 0.0141], ["N", 0.0036, 0.3368, 0.0143], ["Ga", 0.166, 0.6666, 0.0557], ["Ga", 0.3338, 0.9984, 0.0558], ["Ga", 0.1653, 0.1671, 0.0564], ["Ga", 0.3347, 0.5002, 0.0557], ["Ga", 0.5012, 0.834, 0.056], ["Ga", 0.5032, 0.3364, 0.0554], ["Ga", 0.6671, 0.6671, 0.0552], ["Ga", 0.8336, 0.0007, 0.055], ["Ga", 0.6687, 0.1673, 0.0549], ["Ga", 0.8334, 0.501, 0.055], ["Ga", 0.9997, 0.8333, 0.0555], ["Ga", 0.9997, 0.3334, 0.0555], ["N", 0.0, 0.5, 0.0694], ["N", 0.1667, 0.8333, 0.0694], ["N", 0.0, 0.0, 0.0694], ["N", 0.1667, 0.3333, 0.0694], ["N", 0.3333, 0.6667, 0.0694], ["N", 0.3333, 0.1667, 0.0694], ["N", 0.5, 0.5, 0.0694], ["N", 0.6667, 0.8333, 0.0694], ["N", 0.5, 0.0, 0.0694], ["N", 0.6667, 0.3333, 0.0694], ["N", 0.8333, 0.6667, 0.0694], ["N", 0.8333, 0.1667, 0.0694], ["Ga", 0.0, 0.5, 0.1113], ["Ga", 0.1667, 0.8333, 0.1113], ["Ga", 0.0, 0.0, 0.1113], ["Ga", 0.1667, 0.3333, 0.1113], ["Ga", 0.3333, 0.6667, 0.1113], ["Ga", 0.3333, 0.1667, 0.1113], ["Ga", 0.5, 0.5, 0.1113], ["Ga", 0.6667, 0.8333, 0.1113], ["Ga", 0.5, 0.0, 0.1113], ["Ga", 0.6667, 0.3333, 0.1113], ["Ga", 0.8333, 0.6667, 0.1113], ["Ga", 0.8333, 0.1667, 0.1113], ["N", 0.1667, 0.6667, 0.1251], ["N", 0.3333, 1.0, 0.1251], ["N", 0.1667, 0.1667, 0.1251], ["N", 0.3333, 0.5, 0.1251], ["N", 0.5, 0.8333, 0.1251], ["N", 0.5, 0.3333, 0.1251], ["N", 0.6667, 0.6667, 0.1251], ["N", 0.8333, 1.0, 0.1251], ["N", 0.6667, 0.1667, 0.1251], ["N", 0.8333, 0.5, 0.1251], ["N", 0.0, 0.8333, 0.1251], ["N", 1.0, 0.3333, 0.1251], ["Ga", 0.1667, 0.6667, 0.167], ["Ga", 0.3333, 1.0, 0.167], ["Ga", 0.1667, 0.1667, 0.167], ["Ga", 0.3333, 0.5, 0.167], ["Ga", 0.5, 0.8333, 0.167], ["Ga", 0.5, 0.3333, 0.167], ["Ga", 0.6667, 0.6667, 0.167], ["Ga", 0.8333, 1.0, 0.167], ["Ga", 0.6667, 0.1667, 0.167], ["Ga", 0.8333, 0.5, 0.167], ["Ga", 0.0, 0.8333, 0.167], ["Ga", 1.0, 0.3333, 0.167], ["N", 0.0, 0.5, 0.1807], ["N", 0.1667, 0.8333, 0.1807], ["N", 0.0, 0.0, 0.1807], ["N", 0.1667, 0.3333, 0.1807], ["N", 0.3333, 0.6667, 0.1807], ["N", 0.3333, 0.1667, 0.1807], ["N", 0.5, 0.5, 0.1807], ["N", 0.6667, 0.8333, 0.1807], ["N", 0.5, 0.0, 0.1807], ["N", 0.6667, 0.3333, 0.1807], ["N", 0.8333, 0.6667, 0.1807], ["N", 0.8333, 0.1667, 0.1807], ["Ga", 0.0, 0.5, 0.2227], ["Ga", 0.1667, 0.8333, 0.2227], ["Ga", 0.0, 0.0, 0.2227], ["Ga", 0.1667, 0.3333, 0.2227], ["Ga", 0.3333, 0.6667, 0.2227], ["Ga", 0.3333, 0.1667, 0.2227], ["Ga", 0.5, 0.5, 0.2227], ["Ga", 0.6667, 0.8333, 0.2227], ["Ga", 0.5, 0.0, 0.2227], ["Ga", 0.6667, 0.3333, 0.2227], ["Ga", 0.8333, 0.6667, 0.2227], ["Ga", 0.8333, 0.1667, 0.2227], ["N", 0.1667, 0.6667, 0.2364], ["N", 0.3333, 1.0, 0.2364], ["N", 0.1667, 0.1667, 0.2364], ["N", 0.3333, 0.5, 0.2364], ["N", 0.5, 0.8333, 0.2364], ["N", 0.5, 0.3333, 0.2364], ["N", 0.6667, 0.6667, 0.2364], ["N", 0.8333, 1.0, 0.2364], ["N", 0.6667, 0.1667, 0.2364], ["N", 0.8333, 0.5, 0.2364], ["N", 0.0, 0.8333, 0.2364], ["N", 1.0, 0.3333, 0.2364], ["H", 0.3333, 1.0, 0.2583], ["H", 0.1667, 0.1667, 0.2583], ["H", 0.3333, 0.5, 0.2583], ["H", 0.5, 0.8333, 0.2583], ["H", 0.6667, 0.6667, 0.2583], ["H", 0.6667, 0.1667, 0.2583], ["H", 0.8333, 0.5, 0.2583], ["H", 0.0, 0.8333, 0.2583], ["H", 1.0, 0.3333, 0.2583], ["O", 0.3882, 0.1549, 0.7517], ["O", 0.5191, 0.6873, 0.9169], ["Sc", 0.2707, 0.0104, 0.7208], ["O", 0.0917, 0.0343, 0.9055], ["Sc", 0.0222, 0.8729, 0.9333], ["O", 0.1053, 0.2746, 0.6961], ["O", 0.3766, 0.9542, 0.7931], ["Sc", 0.0825, 0.6778, 0.7161], ["O", 0.6472, 0.3095, 0.6392], ["O", 0.0657, 0.1089, 0.8503], ["Ta", 0.2462, 0.7488, 0.877], ["O", 0.9415, 0.9205, 0.692], ["O", 0.0809, 0.5846, 0.8603], ["O", 0.3482, 0.1916, 0.6939], ["Sc", 0.4369, 0.5299, 0.7695], ["O", 0.763, 0.0101, 0.7059], ["O", 0.9269, 0.6444, 0.6913], ["O", 0.1362, 0.5434, 0.7002], ["O", 0.9745, 0.1974, 0.8989], ["Sc", 0.4751, 0.6519, 0.6632], ["Sc", 0.2379, 0.1902, 0.7715], ["O", 0.4202, 0.6586, 0.7989], ["O", 0.3537, 0.8233, 0.9134], ["Ta", 0.6872, 0.6752, 0.9322], ["Sc", 0.3847, 0.5689, 0.8379], ["O", 0.0326, 0.1436, 0.7742], ["Sc", 0.7539, 0.6763, 0.8303], ["O", 0.6455, 0.8229, 0.9606], ["O", 0.1158, 0.9992, 0.7442], ["Sc", 0.2851, 0.3226, 0.667], ["O", 0.2668, 0.9012, 0.8579], ["O", 0.8322, 0.706, 0.9603], ["O", 0.3178, 0.5985, 0.7474], ["O", 0.6482, 0.3224, 0.7461], ["Sc", 0.3526, 0.0552, 0.827], ["O", 0.9984, 0.4993, 0.9609], ["O", 0.1471, 0.8214, 0.9602], ["Sc", 0.3161, 0.8345, 0.6606], ["O", 0.5387, 0.2173, 0.8088], ["O", 0.1798, 0.0321, 0.8041], ["Sc", 0.8378, 0.3641, 0.7346], ["O", 0.8397, 0.6507, 0.6407], ["O", 0.2198, 0.8219, 0.7454], ["O", 0.0293, 0.3633, 0.7479], ["Sc", 0.0737, 0.1843, 0.9351], ["O", 0.8343, 0.5635, 0.8449], ["Sc", 0.1439, 0.6589, 0.9389], ["O", 0.193, 0.3538, 0.962], ["O", 0.1604, 0.8224, 0.6376], ["Sc", 0.1326, 0.8577, 0.7801], ["O", 0.1524, 0.3358, 0.6406], ["Ta", 0.9242, 0.2335, 0.785], ["Ta", 0.7772, 0.6384, 0.761], ["Sc", 0.5124, 0.3744, 0.8229], ["O", 0.5208, 0.5282, 0.958], ["O", 0.7196, 0.5635, 0.9079], ["O", 0.459, 0.4896, 0.6415], ["Sc", 0.8436, 0.3243, 0.9402], ["O", 0.7634, 0.1866, 0.7636], ["O", 0.0616, 0.7218, 0.9065], ["Sc", 0.8833, 0.5638, 0.8865], ["O", 0.3775, 0.7213, 0.8598], ["O", 0.4634, 0.8055, 0.6908], ["O", 0.3535, 0.1971, 0.6406], ["Sc", 0.0678, 0.3989, 0.8825], ["O", 0.5539, 0.5552, 0.8447], ["O", 0.8536, 0.1518, 0.6438], ["O", 0.507, 0.0782, 0.6984], ["O", 0.2229, 0.4041, 0.8578], ["Sc", 0.3346, 0.4863, 0.9331], ["O", 0.9798, 0.9627, 0.639], ["Sc", 0.0021, 0.8117, 0.6636], ["O", 0.1542, 0.7015, 0.7977], ["Ta", 0.484, 0.8192, 0.9405], ["O", 0.8474, 0.345, 0.6933], ["O", 0.3826, 0.2267, 0.8508], ["O", 0.6548, 0.5575, 0.7937], ["O", 0.8264, 0.8432, 0.9139], ["O", 0.3358, 0.6752, 0.9617], ["Sc", 0.995, 0.5711, 0.8201], ["O", 0.4687, 0.0214, 0.643], ["Sc", 0.5002, 0.3417, 0.7255], ["O", 0.3587, 0.4948, 0.6927], ["Sc", 0.8357, 0.9759, 0.6624], ["O", 0.8139, 0.8133, 0.7494], ["O", 0.3405, 0.6854, 0.6406], ["Sc", 0.546, 0.1364, 0.7719], ["O", 0.2636, 0.3152, 0.9126], ["Ta", 0.4948, 0.198, 0.665], ["O", 0.5144, 0.9767, 0.961], ["O", 0.9667, 0.3895, 0.8078], ["Sc", 0.2345, 0.2339, 0.8728], ["Sc", 0.9752, 0.0066, 0.8161], ["O", 0.5982, 0.5474, 0.741], ["O", 0.195, 0.5431, 0.9109], ["Sc", 0.9265, 0.0009, 0.8813], ["Sc", 0.8079, 0.4797, 0.666], ["O", 0.9053, 0.5798, 0.7479], ["O", 0.8519, 0.0952, 0.8127], ["O", 0.8888, 0.401, 0.8999], ["O", 0.6586, 0.8204, 0.644], ["Ta", 0.2006, 0.4397, 0.7219], ["O", 0.6908, 0.3201, 0.96], ["O", 0.8454, 0.8662, 0.8461], ["O", 0.5215, 0.9308, 0.7494], ["O", 0.8869, 0.1869, 0.9591], ["Sc", 0.3428, 0.7654, 0.7756], ["Sc", 0.9907, 0.3331, 0.6661], ["O", 0.0416, 0.0214, 0.9616], ["O", 0.3616, 0.3663, 0.7982], ["O", 0.9604, 0.4648, 0.6413], ["O", 0.1935, 0.8549, 0.6909], ["Ta", 0.5766, 0.9624, 0.7118], ["Sc", 0.9386, 0.9907, 0.729], ["O", 0.6034, 0.3688, 0.6871], ["O", 0.3081, 0.3548, 0.7428], ["O", 0.9188, 0.7516, 0.7951]]}, "definitions": "The barrier for holes is the channel's valence edge less the insulator's, and that for electrons is the insulator's conduction edge less the channel's. By our own rule, the glass's valence edge passes over one filled level for every 20 anions, which in oxides usually puts it 0.2 to 0.7 eV under the highest, and with nitrogen can put it further. Its conduction edge passes over up to as many empty levels that are spread over fewer than ten atoms.", "run_times": ["r²SCAN and HSE06 on the channel's crystal (4 atoms): 11 s on 16 vCPUs (Intel Xeon).", "melt, quench and vibrations of the glass with PET-MAD, 6 runs (108 atoms): 968 to 3,310 s each on 4 vCPUs (AMD EPYC, Intel Xeon).", "r²SCAN relaxation of the glass in the DFT code, 6 runs (108 atoms): 245 to 1,300 s each on 16 vCPUs (AMD EPYC, Intel Xeon).", "levels of the glass in the DFT code, once with HSE06 and twice with dielectric-dependent PBE0, 6 runs (108 atoms): 256 to 630 s each on 16 vCPUs (AMD EPYC, Intel Xeon).", "melt and quench of the insulator on the channel with PET-MAD, 10 runs (285 atoms): 604 to 3,430 s each on 16 vCPUs (AMD EPYC, Intel Xeon).", "r²SCAN relaxation of the stack in the DFT code, 10 runs (375 atoms): 436 to 1,107 s each on 16 vCPUs (AMD EPYC, Intel Xeon)."]}